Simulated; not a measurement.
{"subject": "Segregation of In to the coincidence interface of Cu(111) with Ta-terminated trigonal Ta2N(0001)", "series": ["Guests at the coincidence interface of Cu(111) with Ta-terminated trigonal Ta2N(0001), in which the guest changes", "In at the interfaces of Cu (fcc), in which the other material or the faces that meet changes"], "method": "Plane-wave PAW r²SCAN, at a cutoff of 510 eV, with no spin–orbit coupling, zero-point energy or entropy. The periodic cell has 145 sites and one guest for every 0.72 nm² of the interface, 9.1 Å from its images. Its size is fixed, and its second interface, whose atoms are held, is 14.7 Å away across the Cu. The learned potential PET-MAD proposed forms at the interface from 25 starts. r²SCAN relaxed 8 of those forms, mostly the likeliest to be lowest. The perfect crystal, in a cell of 108 sites, was searched likewise. The starts had the guest both on sites and in holes, and an atom that it replaces goes to the perfect crystal. A guest beside a vacancy wasn't tried, and a large one may lie lower there. Nor was it tried on the sites of the Ta2N or inside that, where it may lie lower. Relaxations ran to 0.015 eV/Å, looser than the program's default, on 6 k-points with a Gaussian smearing of 0.25 eV. Each energy is a single point on 34 k-points, at a smearing of 0.15 eV, with a search for lower electronic states, extrapolated to no smearing. In those the program solves a few k-points and interpolates to the rest, which isn't its default, and the search's trials take a coarser mesh. The other cells' meshes are about as dense. The other methods are such single points on r²SCAN's lowest structures, scaled to their own volume of Cu: PBEsol (480 eV, lengths × 0.9964) and RPBE (480 eV, lengths × 1.0269). Neighbours are an element's atoms up to 1.25 times as far as its nearest. A segregation energy is a form's energy less that of the guest's lowest form in the perfect crystal, so a negative one means that the interface binds it. Whether the guest would dissolve or precipitate isn't tested.", "known_errors": "In our tests on 6 cases at interfaces, twice the area moved the lowest segregation energy by 0.04 eV on average (8% of the mean size, and at most 0.11 eV), and the change in the work of separation by 0.07 eV on average (8% of the mean size, and at most 0.18 eV). Harder searches on other potentials found a form over 0.05 eV lower, in the bulk or at the interface, in none of 20 random cases, and on the faces in 4 of 20. None of those tests had a compound wire or SiO2. ", "lab_check": "Too few measurements could be compared to pass or fail our segregation energies at interfaces. Against the only one, a loosely measured enthalpy at Al's interface with Al₂O₃, r²SCAN bound the guest too weakly, by 57% of the measured size.", "clean_interface": {"method": "r²SCAN", "surface_cells_of_wire_and_partner": [13, 9], "angle_between_their_shortest_lattice_vectors_deg": 13.9, "wire_strain_percent": 0, "partner_principal_strains_percent": [-1.2, -1.2], "wire_thickness_A": 14.7, "partner_thickness_A": 9.8, "wire_atoms_in_a_full_layer": 13, "wire_atoms_added_at_the_interface": 0, "wires_outer_layers": [{"atoms": 13, "spacing_from_the_partners_first_layer_A": 2.23}], "pairs_across_the_interface": {"Cu-N": {"shortest_A": 3.5}, "Cu-Ta": {"shortest_A": 2.48, "within_3.62_A": {"pairs_per_nm2": 51.4, "mean_A": 2.85}}}, "work_of_separation_J_m2": 3.96, "work_of_parting_one_layer_within_the_wire_J_m2": 2.92, "found_by": "learned potentials' searches over translations and the number of the wire's atoms, with the lowest forms relaxed in r²SCAN. The orientation and termination were chosen, and the interface was kept sharp."}, "in_the_perfect_crystal": [{"form": "in place of Cu", "r²SCAN": {"site_without_the_guest": {"neighbours": "12 Cu at a mean 2.53 Å", "Voronoi_volume_A3": 11.4}, "guest_to_neighbours_A": {"Cu": [2.61, 2.62, 2.62, 2.62, 2.62, 2.62, 2.62, 2.62, 2.62, 2.62, 2.62, 2.62]}, "guest_Voronoi_volume_A3": 12.7, "largest_move_of_the_host_A": 0.09, "guest_Bader_charge_e": 0.41}}], "at_the_interface": [{"form": "in place of Cu, 3.1 Å from the plane", "such_places_per_nm2": 1.39, "r²SCAN": {"site_without_the_guest": {"neighbours": "12 Cu at a mean 2.55 Å", "Voronoi_volume_A3": 11.8}, "guest_to_neighbours_A": {"Cu": [2.61, 2.61, 2.61, 2.63, 2.63, 2.63, 2.64, 2.65, 2.65, 2.66, 2.66, 2.66]}, "guest_Voronoi_volume_A3": 13.0, "largest_move_of_the_host_A": 0.1, "guest_Bader_charge_e": 0.4, "segregation_energy_eV": -0.24}}, {"form": "in place of Cu, 3.1 Å from the plane", "such_places_per_nm2": 4.17, "r²SCAN": {"site_without_the_guest": {"neighbours": "12 Cu at a mean 2.55 Å", "Voronoi_volume_A3": 11.7}, "guest_to_neighbours_A": {"Cu": [2.55, 2.59, 2.59, 2.61, 2.61, 2.63, 2.65, 2.65, 2.67, 2.67, 2.71, 2.76, 3.12]}, "guest_Voronoi_volume_A3": 12.9, "largest_move_of_the_host_A": 0.16, "guest_Bader_charge_e": 0.4, "segregation_energy_eV": -0.15}}, {"form": "in place of Cu, 3.2 Å from the plane", "such_places_per_nm2": 4.17, "r²SCAN": {"site_without_the_guest": {"neighbours": "12 Cu at a mean 2.55 Å", "Voronoi_volume_A3": 11.7}, "guest_to_neighbours_A": {"Cu": [2.52, 2.56, 2.6, 2.6, 2.62, 2.64, 2.65, 2.65, 2.67, 2.68, 2.73, 2.81]}, "guest_Voronoi_volume_A3": 13.0, "largest_move_of_the_host_A": 0.19, "guest_Bader_charge_e": 0.41, "segregation_energy_eV": -0.13}}, {"form": "in place of Cu, 1.1 Å from the plane", "such_places_per_nm2": 4.17, "r²SCAN": {"site_without_the_guest": {"neighbours": "8 Cu at a mean 2.52 Å and 3 Ta at a mean 2.82 Å", "Voronoi_volume_A3": 12.5}, "guest_to_neighbours_A": {"Cu": [2.48, 2.55, 2.59, 2.59, 2.61, 2.62, 2.64, 2.67, 2.92], "Ta": [2.85, 2.91, 3.09]}, "guest_Voronoi_volume_A3": 13.8, "largest_move_of_the_host_A": 0.16, "guest_Bader_charge_e": 0.17, "segregation_energy_eV": -0.01}}, {"form": "in place of Cu, 1.0 Å from the plane", "such_places_per_nm2": 4.17, "r²SCAN": {"site_without_the_guest": {"neighbours": "8 Cu at a mean 2.52 Å and 3 Ta at a mean 2.79 Å", "Voronoi_volume_A3": 12.6}, "guest_to_neighbours_A": {"Cu": [2.5, 2.55, 2.56, 2.61, 2.62, 2.63, 2.65, 2.67, 2.91], "Ta": [2.83, 2.9, 3.08]}, "guest_Voronoi_volume_A3": 13.8, "largest_move_of_the_host_A": 0.18, "guest_Bader_charge_e": 0.13, "segregation_energy_eV": -0.01}}, {"form": "in place of Cu, 3.2 Å from the plane", "such_places_per_nm2": 4.17, "r²SCAN": {"site_without_the_guest": {"neighbours": "12 Cu at a mean 2.53 Å", "Voronoi_volume_A3": 11.4}, "guest_to_neighbours_A": {"Cu": [2.56, 2.57, 2.58, 2.6, 2.6, 2.61, 2.62, 2.64, 2.64, 2.65, 2.65, 2.73]}, "guest_Voronoi_volume_A3": 12.7, "largest_move_of_the_host_A": 0.15, "guest_Bader_charge_e": 0.41, "segregation_energy_eV": 0.02}}, {"form": "in place of Cu, 1.1 Å from the plane (the roomiest site)", "such_places_per_nm2": 4.17, "r²SCAN": {"site_without_the_guest": {"neighbours": "9 Cu at a mean 2.56 Å and 2 Ta at a mean 2.74 Å", "Voronoi_volume_A3": 12.6}, "guest_to_neighbours_A": {"Cu": [2.54, 2.54, 2.56, 2.57, 2.58, 2.58, 2.59, 2.77, 2.99, 3.13], "Ta": [2.76, 2.99, 3.31]}, "guest_Voronoi_volume_A3": 13.9, "largest_move_of_the_host_A": 0.15, "guest_Bader_charge_e": 0.19, "segregation_energy_eV": 0.06}}, {"form": "in place of Cu, 1.5 Å from the plane (the tightest site)", "such_places_per_nm2": 1.39, "r²SCAN": {"site_without_the_guest": {"neighbours": "9 Cu at a mean 2.44 Å and 1 Ta at a mean 2.48 Å", "Voronoi_volume_A3": 11.2}, "guest_to_neighbours_A": {"Cu": [2.48, 2.48, 2.48, 2.56, 2.56, 2.56, 2.57, 2.57, 2.57], "Ta": [2.67]}, "guest_Voronoi_volume_A3": 12.7, "largest_move_of_the_host_A": 0.15, "guest_Bader_charge_e": 0.23, "segregation_energy_eV": 0.73}}], "lowest_form": {"segregation_energy_eV": {"r²SCAN": -0.24, "PBEsol": -0.25}}, "cohesion": {"method": "The cell is parted between its two materials by 13 Å of vacuum, with a dipole correction, and relaxed. The change in the work of separation is the guest's energy on the faces less that in its lowest form at the interface (Rice and Wang's measure), so a positive one strengthens it and a negative one embrittles it. This is ideal brittle parting, with no plasticity, and it matters only as far as the guest gathers there. r²SCAN relaxed 4 of the potential's forms on the faces. The two materials stay joined at the cell's second interface.", "lab_check": "This sort missed its lab check, of the sign of a guest's effect on adhesion. With the guest in the lowest form that counted on either face, r²SCAN (in some cases r²SCAN+rVV10) had the right sign in 12 of 13 cases where it lowers a measured adhesion, and in 6 of 11 where it raises one (3 of 11 before we found values on oxides' faces unsound, and stopped counting them). With the guest kept on the wire's face those were 9 of 13 and 9 of 11. Most of the measurements are loose, and a bare face can be far more reactive than a real one.", "doubts": ["Some of these results are doubtful; see the notes after them."], "with_the_guest_on_the_face_of_the_wire": {"form": "in place of Cu, 0.7 Å beyond the outermost plane of the face of Cu", "r²SCAN": {"site_without_the_guest": {"neighbours": "9 Cu at a mean 2.52 Å"}, "guest_off_that_site_A": 0.66, "guest_to_neighbours_A": {"Cu": [2.65, 2.65, 2.65, 2.65, 2.65, 2.65, 3.06, 3.06, 3.06]}, "largest_move_of_the_host_A": 0.07, "guest_Bader_charge_e": 0.33, "change_in_work_function_eV": -0.1, "segregation_energy_eV": -1.23}, "change_in_work_of_separation_eV_per_guest": {"r²SCAN": -1.0, "PBEsol": -0.94, "RPBE": -0.68}, "at_this_coverage": {"r²SCAN": {"J_m2": -0.22, "percent_of_the_clean_work": -5.6}}, "agreement": "The methods agree on the sign. In r²SCAN, PBEsol and RPBE it lowers the work of separation of the interface. They span 0.32 eV, or 32% of the largest."}, "with_the_guest_on_the_face_of_the_other_material": {"form": "added, 2.4 Å beyond the outermost plane of the face of Ta2N", "r²SCAN": {"guest_to_neighbours_A": {"Ta": [2.97, 2.97, 2.97], "N": [4.06, 4.06, 4.06]}, "largest_move_of_the_host_A": 0.03, "guest_Bader_charge_e": -0.01, "change_in_work_function_eV": -0.28, "segregation_energy_eV": -1.04}, "change_in_work_of_separation_eV_per_guest": {"r²SCAN": -0.81, "PBEsol": -0.77}, "at_this_coverage": {"r²SCAN": {"J_m2": -0.18, "percent_of_the_clean_work": -4.6}}}, "notes_on_the_results": {"doubts": ["The clean Cu parts more easily within itself, so this isn't where the joint would break, and its own atoms may also gain by staying on the other face."]}}, "structure": {"about": "The lowest form at the interface, relaxed in r²SCAN, in Å, from the guest outwards. The interface is normal to z.", "cell": [[8.849, 2.19, 0.0], [-6.321, 6.569, 0.0], [0.0, 0.0, 24.458]], "atoms": "In 0.00 0.00 0.00; Cu -1.26 -2.28 -0.01; Cu -1.35 2.23 -0.01; Cu 2.61 0.05 -0.01; Cu 1.23 2.33 -0.09; Cu -2.63 -0.10 -0.09; Cu 1.40 -2.23 -0.09; Cu 1.38 -0.58 2.18; Cu -1.20 -0.90 2.18; Cu -0.18 1.50 2.18; Cu -1.30 0.75 -2.20; Cu 0.00 -1.50 -2.20; Cu 1.30 0.75 -2.20; Cu 0.41 -2.83 2.04; Cu -2.66 1.07 2.04; Cu 2.25 1.78 2.04; Cu -2.51 -1.48 -2.16; Cu -0.02 2.91 -2.16; Cu 2.54 -1.43 -2.16; Ta 0.00 0.01 4.33; Cu -3.76 2.16 -0.22; Cu -2.63 -2.78 2.08; Cu 3.73 -0.88 2.08; Cu -1.09 3.68 2.08; Cu 3.83 -2.18 -0.08; Cu -3.79 0.72 -2.21; Cu 1.27 -3.64 -2.21; Cu 2.52 2.92 -2.21; Cu -2.53 2.94 -2.18; Cu -1.29 -3.66 -2.18; Cu 3.81 0.72 -2.18; Cu -1.26 -0.72 -4.25; Cu 1.26 -0.73 -4.25; Cu 0.01 1.46 -4.25; Cu 2.83 -3.21 2.00; Cu -4.20 -0.84 2.00; Cu 1.37 4.07 2.00; Cu 5.05 -0.03 -0.08; Cu -5.10 -0.01 -0.21; Cu -2.52 1.47 -4.25; Cu -0.01 -2.92 -4.25; Cu 2.54 1.45 -4.25; Ta 2.08 -2.17 4.26; Ta -2.93 -0.71 4.26; Ta 0.84 2.90 4.26; Ta -0.87 -2.90 4.26; Ta 2.95 0.70 4.26; Ta -2.08 2.22 4.26; Cu -5.05 1.47 1.66; Cu 5.06 -1.46 -2.16; Cu -3.78 -0.72 -4.24; Cu -2.53 -2.92 -4.23; Cu 2.52 -2.91 -4.24; Cu 1.26 3.64 -4.24; Cu -1.26 3.65 -4.23; Cu 3.79 -0.73 -4.23; N -1.27 -1.21 5.59; N 1.69 -0.48 5.59; N -0.42 1.72 5.59; Cu 0.00 0.00 -6.36; N 0.84 -3.42 5.54; N -3.38 0.99 5.54; N 2.55 2.45 5.54; Cu 6.30 -2.16 -0.08; Cu -6.31 2.24 -0.21; Ta -5.06 1.47 4.16; Cu -5.05 1.46 -4.24; Cu -1.25 -2.18 -6.30; Cu -1.26 2.18 -6.30; Cu 2.52 0.01 -6.30; Ta 5.06 -1.45 4.30; Cu -2.53 0.00 -6.32; Cu 1.27 -2.19 -6.32; Cu 1.27 2.19 -6.32; Ta 0.42 -1.70 6.84; Ta -1.69 0.50 6.84; Ta 1.27 1.23 6.84; N 3.78 -2.67 5.56; N 4.64 0.27 5.56; Cu 3.78 -2.19 -6.26; Cu -3.80 2.18 -6.29; Ta -2.53 -2.42 6.84; Ta 3.37 -0.96 6.84; Ta -0.84 3.42 6.84; Cu 5.06 0.02 -6.26; Cu -5.05 0.02 -6.29; Ta -4.63 -0.23 6.82; Ta -3.79 2.69 6.82; Cu 0.06 -1.47 -8.43; Cu -1.30 0.70 -8.43; Cu 1.25 0.79 -8.43; Cu -2.48 -1.50 -8.35; Cu 2.56 -1.39 -8.35; Cu -0.06 2.91 -8.35; N 6.75 -1.95 5.56; Cu -1.21 -3.70 -8.30; Cu -6.30 2.19 -6.29; Cu -2.59 2.91 -8.30; Cu 3.82 0.80 -8.30; Cu 6.34 -2.20 -6.26; Ta 0.01 0.00 9.18; Cu -3.80 0.73 -8.39; Cu 1.28 -3.65 -8.39; Cu 2.53 2.94 -8.39; Ta -0.84 -2.92 9.19; Ta -2.95 -0.73 9.19; Ta -2.10 2.20 9.19; Ta 2.96 0.73 9.19; Ta 0.85 2.93 9.19; Ta 2.12 -2.19 9.19; Cu 5.06 -1.45 -8.22; Ta -6.74 1.96 6.82; Ta -5.05 1.46 9.18; N -1.26 -1.22 10.44; N -0.42 1.71 10.44; N 1.70 -0.48 10.44; Ta 5.06 -1.46 9.21; Cu -1.14 -0.90 -10.53; Cu -0.19 1.45 -10.53; Cu 1.36 -0.55 -10.53; Cu -2.63 1.57 -10.49; Cu -0.03 -3.07 -10.49; Cu 2.68 1.51 -10.49; N -3.36 0.97 10.45; N 0.85 -3.40 10.45; N 2.53 2.44 10.45; Cu 3.98 -0.56 -10.28; Cu -3.54 -0.74 -10.45; Cu 2.42 -2.70 -10.45; Cu 1.14 3.45 -10.45; N 4.63 0.23 10.49; N 3.82 -2.68 10.49; Cu 4.83 -2.85 -10.28; Cu -5.05 1.46 -10.53; Ta -1.67 0.49 11.75; Ta 0.42 -1.69 11.75; Ta 1.27 1.21 11.75; Cu 6.38 -0.97 -10.28; Ta -2.52 -2.37 11.80; Ta -0.79 3.38 11.80; Ta 3.33 -1.00 11.80; N 6.74 -1.93 10.49; Ta -3.79 2.66 11.74; Ta -4.64 -0.23 11.74; Ta -6.72 1.95 11.74"}, "run_times": ["relaxations with the learned potential PET-MAD, which propose the guest's sites, 3 runs (108 to 145 atoms): 107 to 392 s each on 16 vCPUs (AMD EPYC).", "r²SCAN relaxation, 4 runs (108 to 109 atoms): 95 to 346 s each on 8 vCPUs (AMD EPYC).", "r²SCAN single point, with a search for lower electronic states, in the DFT code, 2 runs (108 to 145 atoms): 36 to 105 s each on one H200.", "r²SCAN single point, with a search for lower electronic states, in the DFT code, 2 runs (108 to 145 atoms): 502 to 1,679 s each on 16 vCPUs (AMD EPYC).", "PBEsol stresses of the perfect crystal, for its lattice, in the DFT code (1 atoms): 4 s on 16 vCPUs (AMD EPYC).", "PBEsol single point, with a search for lower electronic states, in the DFT code, 3 runs (108 to 145 atoms): 22 to 41 s each on one H200.", "RPBE stresses of the perfect crystal, for its lattice, in the DFT code (1 atoms): 5 s on 16 vCPUs (AMD EPYC).", "RPBE single point, with a search for lower electronic states, in the DFT code, 2 runs (108 to 145 atoms): 25 to 56 s each on one H200.", "RPBE single point, with a search for lower electronic states, in the DFT code, 5 runs (108 to 146 atoms): 30 to 53 s each on one H100.", "r²SCAN relaxation, in which at least one calculation stopped for want of memory: 472 s on 8 vCPUs (AMD EPYC).", "r²SCAN relaxation, 2 runs (145 atoms): 14 to 30 s each on one H200.", "r²SCAN relaxation, 9 runs (145 atoms): 364 to 1,129 s each on 16 vCPUs (AMD EPYC, Intel Xeon).", "r²SCAN single point, with a search for lower electronic states, in the DFT code, 11 runs (145 to 146 atoms): 60 to 99 s each on one H100.", "PBEsol single point, with a search for lower electronic states, in the DFT code, 4 runs (145 to 146 atoms): 43 to 48 s each on one H100.", "PBEsol single point, with a search for lower electronic states, in the DFT code (145 atoms): 1,084 s on 16 vCPUs (AMD EPYC).", "RPBE single point, with a search for lower electronic states, in the DFT code (145 atoms): 978 s on 16 vCPUs (AMD EPYC).", "r²SCAN relaxation, 5 runs (145 to 146 atoms): 21 to 28 s each on one H100."]}